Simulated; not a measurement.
{"formula": "TlCr3V2S8", "space_group": "Cm", "property": "orbital make-up of the electronic states", "method": {"name": "r²SCAN, with Löwdin's projections of the states", "program": "our DFT code", "known_error": "In our tests on 61 crystals, our DFT code and VASP agreed within 0.05 eV on a centre and 1 point on a share nine times in ten, but another choice of orbitals often changes a share by 10 to 60% of itself, and typically moves a centre by 0.1 eV, or by 0.3 for an early metal's d and 0.7 for a metal's p."}, "notes": ["Our DFT code projects the states on free atoms' orbitals, made orthogonal by Löwdin's method, and our own script averages over energy, so counts and shares are approximate.", "A shell's centre is the mean energy of the middle 80% of its filled states, over all its element's atoms, and its marks are the means around their 10% and 90% points. Its count includes its share of the bonds, so a formally empty shell has one too.", "Energies are from the valence-band top, and states are counted down to −17 eV. A shell may have gaps between its marks, so its centre is a mean and needn't be a level. Weight in a distant band can pull a mark far out, and the centre too.", "The shares of the highest filled and the lowest empty state are means over any states that are degenerate with them. Those within 0.3 eV can differ, since a flatter band nearby can outweigh that state.", "The rest of the states lies in shells that aren't named, such as most elements' outer s, or in no orbital, as between the atoms. Most metals' empty p shells aren't projected on, so their neighbours' counts and shares take in part of that weight.", "These states are calculated without spin–orbit coupling, which would split Tl 6p.", "The remaining notes are on the crystal's structure and ground state.", "r²SCAN can choose the wrong magnetic order, or give one to a crystal that really has none."], "caution": "The crystal's structure or ground state is in some doubt; see the notes after the results.", "structure": {"cell": {"a": 17.643, "b": 3.491, "c": 8.683, "beta": 104.26}, "sites": [["Tl", "2a", 0, 0, 0], ["Cr", "2a", 0.1467, 0, 0.4681], ["Cr", "2a", 0.1925, 0, 0.8179], ["Cr", "2a", 0.7816, 0, 0.1534], ["V", "2a", 0.4809, 0, 0.4911], ["V", "2a", 0.8386, 0, 0.508], ["S", "2a", 0.0618, 0, 0.6405], ["S", "2a", 0.251, 0, 0.3319], ["S", "2a", 0.3162, 0, -0.0008], ["S", "2a", 0.4032, 0, 0.6739], ["S", "2a", 0.5747, 0, 0.3188], ["S", "2a", 0.6577, 0, 0.9722], ["S", "2a", 0.7277, 0, 0.6412], ["S", "2a", 0.914, 0, 0.3222]], "relaxed_in": "r²SCAN", "starting_structure": "a calculated one from the Materials Project"}, "values": {"filled_shells": {"Tl 6s": {"electrons_per_atom": 1.9, "centre_eV": -5.04, "lower_mark_eV": -6.8, "upper_mark_eV": -2.4}, "Tl 6p": {"electrons_per_atom": 0.9, "centre_eV": null, "lower_mark_eV": null, "upper_mark_eV": -1.5}, "Cr 3d": {"electrons_per_atom": 4.7, "centre_eV": -2.62, "lower_mark_eV": -5.8, "upper_mark_eV": -1.1}, "V 3d": {"electrons_per_atom": 3.7, "centre_eV": -2.18, "lower_mark_eV": -5.9, "upper_mark_eV": -0.3}, "S 3p": {"electrons_per_atom": 4.7, "centre_eV": -3.48, "lower_mark_eV": -5.6, "upper_mark_eV": -1.4}}, "shares_within_0.3_eV_of_the_valence_band_top_percent": {"V 3d": 69, "S 3p": 23, "Cr 3d": 5, "Tl 6p": 1, "the rest": 2}, "shares_within_0.3_eV_of_the_conduction_band_bottom_percent": {"V 3d": 68, "S 3p": 19, "Cr 3d": 8, "Tl 6p": 2, "the rest": 3}, "shares_of_the_highest_filled_state_percent": {"V 3d": 58, "S 3p": 34, "Cr 3d": 4, "Tl 6p": 1, "Tl 6s": 1, "the rest": 2}, "shares_of_the_lowest_empty_state_percent": {"V 3d": 78, "S 3p": 16, "Cr 3d": 5, "the rest": 1}}, "ground_state": {"method": "r²SCAN", "program": "our DFT code", "energy_above_hull_meV_per_atom": 0, "magnetic_order": "antiferromagnetic"}, "notes_on_the_results": {"notes": ["Part of Tl 6p lies far down, among the s bands, which pull its lower mark down to −13.4 eV, and can pull its centre too, which comes out at −5.85 eV, so neither is given as a value.", "The remaining notes are on the crystal's structure and ground state.", "Without a U, the gap in r²SCAN of a compound with moments on an open d shell can be several times too narrow."]}, "run_times": {"this_property": ["Our DFT code, r²SCAN single point with density of states (28 atoms, 243 k-points, 1,024-point k-mesh for the density of states, spin-polarised): 16 min on 16 vCPUs (Intel Xeon)."]}}